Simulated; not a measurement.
{"formula": "GdScBr6", "space_group": "C2", "property": "lattice thermal conductivity", "of": {"temperature_K": 300}, "method": {"name": "the phonons' Boltzmann equation with three-phonon, four-phonon and isotope scattering but none by spins, and wave-like tunnelling between branches, on forces from r²SCAN+rVV10", "program": "The DFT code, phono3py 4.13 and FourPhonon 1.3, with our own scripts for the force constants", "known_error": "In our test of r²SCAN+rVV10 near 300 K on 14 crystals of layers or chains, and none of molecules, it was typically a factor of 1.4 from the measured value, and mostly too high. None of those was a metal or a magnet, or held hydrogen."}, "notes": ["Gd and Sc are ordered here on sites with like surroundings, over which a real sample may mix them at random. The conductivity is the ordered model's. Scattering by disorder is left out, so the disordered alloy's may be several times lower, above all where it mixes unlike masses.", "The conductivity is a mean over directions, for the perfect lattice as it is at 0 K, whether or not that survives to this temperature.", "The force constants were fitted to the forces in 178 randomly displaced supercells, with Born charges found by perturbation theory with PBEsol, on the crystal as relaxed in that.", "Across weak bonds the value is the least sure: in three layered crystals, other random supercells moved it by 11 to 24%, and the ratio of the best direction to the worst by up to 37%.", "The forces are those of the ferromagnetic state that was calculated, at 0 K. Heat that the spins carry is left out, and so is their scattering of phonons. That scattering would lower the lattice's part, above all where the spins are disordered. In our test at 300 K, MnF₂, MnO and MnTe, and NiO and Fe₂O₃ with a U, came out at 0.7 to 1.4 times their measured conductivities, but Cr₂O₃ at 3.4 times.", "The strongest bonds set the cubic forces' share, which says little of a loosely held atom.", "The carriers' medians are weighted by the heat that each mode carries, and that of the free path needn't be the product of the other two. These medians follow whichever modes still carry the heat, so more scattering can raise them.", "The carriers' speed along a direction is only its part that way, and the figures that name no direction are of the mean.", "Branches are counted from the lowest at each wavevector.", "The phonons' mesh has 1,210 wavevectors, and a listed mode's share of the heat is that of all its equivalent wavevectors together. The modes nearest Γ also stand for the longer waves that the mesh misses, so their shares, and those of the lowest frequencies, depend on the mesh. The four-phonon rates are sampled at random, so the lifetime and share of a mode that is scattered mostly that way can be far off.", "Tunnelling between branches is in the conductivity, and is left out of the shares of the heat and of the medians.", "An element's sites are numbered in the order in which the structure lists them.", "The heat capacity and the diffusivity too are the vibrations' alone.", "Wavevectors q are in the reciprocal axes of the conventional cell. After ≡ comes the shortest equivalent one.", "The remaining notes are on the crystal's structure and ground state.", "The gap of a halide in r²SCAN+rVV10 is typically 25 to 35% too narrow, by our tests.", "r²SCAN+rVV10 can choose the wrong magnetic order, or give one to a crystal that really has none."], "caution": "The crystal's structure or ground state is in some doubt; see the notes after the results.", "structure": {"cell": {"a": 6.92, "b": 11.975, "c": 6.713, "beta": 110.04}, "sites": [["Gd", "2a", 0, 0, 0], ["Sc", "2a", 0, 0.6674, 0], ["Br", "4c", 0.2306, 0.8246, 0.2501], ["Br", "4c", 0.232, 0.6649, 0.7576], ["Br", "4c", 0.2418, 0.5128, 0.2461]], "relaxed_in": "r²SCAN+rVV10", "starting_structure": "a guess, made by putting other elements into another crystal's structure, and relaxing or resizing it with learned potentials"}, "values": {"conductivity_W_per_m_K": 0.63, "conductivity_by_axis_W_per_m_K": {"a": 0.79, "b": 0.76, "c": 0.38}, "principal_conductivities_W_per_m_K": [0.33, 0.76, 0.79], "isotopically_pure_conductivity_W_per_m_K": 0.63, "conductivity_in_100_nm_grains_W_per_m_K": 0.52, "conductivity_by_axis_within_one_100_nm_grain_W_per_m_K": {"a": 0.65, "b": 0.63, "c": 0.32}, "frequency_below_which_heat_is_carried_in_100_nm_grains_cm-1": {"50%": 25, "90%": 79}, "percent_of_heat_by_the_lowest_three_branches_in_100_nm_grains": 75, "lattice_thermal_diffusivity_mm2_per_s": 0.51, "isochoric_heat_capacity_MJ_per_m3_K": 1.22, "heat_carriers": {"median_free_path_nm": 13, "median_speed_km_per_s": 1.2, "median_lifetime_ps": 9.4, "percent_of_heat_capacity_that_carries_half_the_heat": 1.2}, "heat_carriers_along_the_best_direction": {"median_speed_km_per_s": 1.0, "median_lifetime_ps": 9.2, "percent_of_heat_capacity_that_carries_half_the_heat": 0.8}, "heat_carriers_along_the_worst_direction": {"median_speed_km_per_s": 0.8, "median_lifetime_ps": 11, "percent_of_heat_capacity_that_carries_half_the_heat": 0.51}, "frequency_below_which_heat_is_carried_cm-1": {"50%": 22, "90%": 72}, "percent_of_heat_by_frequency_cm-1": {"0 to 20": 43, "20 to 40": 35, "40 to 60": 7, "60 to 80": 6, "80 to 100": 1, "100 to 120": 1, "120 to 140": 0, "140 to 160": 0, "160 to 180": 1, "over 180": 5}, "percent_of_heat_by_branch": {"1": 22, "2": 27, "3": 31, "4": 4, "5": 1, "6": 1, "7 to 24": 14}, "modes_that_carry_the_most_heat": [{"branch": 3, "at": "q = (0, 1/5, 0)", "equivalent_wavevectors": 2, "frequency_cm-1": 15, "speed_km_per_s": 2.6, "lifetime_ps": 35, "percent_of_heat": 2.6}, {"branch": 3, "at": "q = (1/11, 1/5, 0)", "equivalent_wavevectors": 4, "frequency_cm-1": 18, "speed_km_per_s": 2.4, "lifetime_ps": 26, "percent_of_heat": 2.5}, {"branch": 3, "at": "q = (1/11, 0, 0)", "equivalent_wavevectors": 2, "frequency_cm-1": 12, "speed_km_per_s": 2.6, "lifetime_ps": 42, "percent_of_heat": 2.2}, {"branch": 3, "at": "q = (1/11, 1/5, −1/11)", "equivalent_wavevectors": 4, "frequency_cm-1": 19, "speed_km_per_s": 2.4, "lifetime_ps": 21, "percent_of_heat": 1.9}, {"branch": 3, "at": "q = (0, 1/5, 1/11)", "equivalent_wavevectors": 4, "frequency_cm-1": 16, "speed_km_per_s": 2.4, "lifetime_ps": 21, "percent_of_heat": 1.9}, {"branch": 2, "at": "q = (1/11, 0, 0)", "equivalent_wavevectors": 2, "frequency_cm-1": 6, "speed_km_per_s": 1.3, "lifetime_ps": 130, "percent_of_heat": 1.7}, {"branch": 3, "at": "q = (1/11, 0, −1/11)", "equivalent_wavevectors": 2, "frequency_cm-1": 12, "speed_km_per_s": 2.4, "lifetime_ps": 35, "percent_of_heat": 1.7}, {"branch": 2, "at": "q = (1/11, 1/5, 0)", "equivalent_wavevectors": 4, "frequency_cm-1": 10, "speed_km_per_s": 1.4, "lifetime_ps": 39, "percent_of_heat": 1.2}], "heat_capacity_weighted_anharmonic_linewidth_percent_of_frequency": 3.2, "cubic_forces_at_classical_thermal_displacements_percent_of_harmonic": 21, "four_phonon_percent_of_heat_carrying_phonons_scattering": 19, "tunnelling_percent_of_conductivity": 12}, "ground_state": {"method": "r²SCAN+rVV10", "program": "dft", "energy_above_hull_meV_per_atom": 19, "magnetic_order": "ferromagnetic", "kind_of_order_is_decided_in_this_method": false}, "notes_on_the_results": {"notes": ["The direction of the lowest principal value lies along the normal to a and b.", "The conductivity would be 25% higher without four-phonon scattering, and 1% lower in the relaxation-time approximation.", "Our own correction for the longest sound waves, which phono3py's mesh samples poorly, gives 10% of the conductivity.", "The grains' walls are taken to scatter every phonon. The conductivity in grains includes 0.08 W/(m K) of tunnelling, which was calculated again with the walls' scattering added to the modes' widths. The values by axis within one grain include tunnelling.", "Tunnelling isn't calculated again for the mean values without four-phonon scattering and with one isotope of each element, but is held at 0.08 W/(m K).", "By the fitted force constants, the lowest optical mode at Γ is 37 cm⁻¹, with 72% of its kinetic energy on Br (33% on Br3 and 21% on Br1) and 26% on Gd; and the lowest mode of the waves that double the cell, at the zone-boundary point q = (1, 0, 0) ≡ (0, 1, 0), is 17 cm⁻¹, with 79% of its kinetic energy on Br (44% on Br3 and 27% on Br2) and 16% on Gd. Under 40 cm⁻¹ the fit can be off by tens of cm⁻¹, and can hide a weak instability. A mode can be low because its atoms are heavy, so these shares needn't show which atom is held most loosely.", "A separate calculation of its harmonic spectrum, by frozen waves, found no imaginary mode at its own wavevectors.", "The remaining notes are on the crystal's structure and ground state.", "The magnetic order is undecided, since the lowest states are too close to rank with confidence.", "The gap depends on the order: in r²SCAN+rVV10 and on the same k-points, another state, with opposed spins and no net moment, has a gap that is 0.07 eV wider."]}, "run_times": {"this_property": ["Drawing of randomly displaced supercells: 1 s on 4 vCPUs (Intel Xeon).", "r²SCAN+rVV10 single point, 134 runs (spin-polarised): from 9 s (40 atoms, 2 k-points) to 58 s (40 atoms, 2×2×2 k-mesh) on 16 vCPUs (Intel Xeon), summing to 41 min.", "r²SCAN+rVV10 single point, 48 runs (spin-polarised): from 26 s (24 atoms, 4 k-points) to 54 s (32 atoms, 2 k-points) on 4 vCPUs (Intel Xeon), summing to 30 min.", "PBEsol single point (8 atoms, 36 k-points, spin-polarised): 21 s on 4 vCPUs (Intel Xeon).", "PBEsol relaxation (8 atoms, 36 k-points, spin-polarised, 7 steps): 51 s on 4 vCPUs (Intel Xeon).", "PBEsol relaxation (8 atoms, 135 k-points, spin-polarised, 2 steps): 19 s on 16 vCPUs (Intel Xeon).", "PBEsol single point with band energies, 2 runs (8 atoms, 135 k-points, spin-polarised): 16 s (bands at 67 k-points) and 24 s (bands at 39 k-points) on 16 vCPUs (Intel Xeon).", "PBEsol DFPT permittivity and Born charges with their ground state (8 atoms, 63 k-points, further k-points of its own for the field's response, spin-polarised): 37 s on 16 vCPUs (Intel Xeon).", "phono3py and FourPhonon, phonon Boltzmann transport with three-phonon scattering and randomly sampled four-phonon processes, after a fit of force constants to given forces (8 atoms, 1,210 three-phonon q-points): 7.4 min on 16 vCPUs (AMD EPYC).", "Together these used 16 vCPU-hours."]}}